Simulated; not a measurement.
{"series": "CH3C(CH2)(CH3)N* → CH3C(CH2)CH3* + N* on Mo(110)", "what_changes": "the layer that covers the face", "about": "These values are gathered from the members' own records, and the series may have further members that aren't given here. A pair of members is compared in the methods that have both. The methods disagree on it if two put it in opposite orders, each by more than any stated margin, and it's otherwise too close to tell if one is within that margin. Signs are counted likewise. A percentage is null where the mean size is within the margin. Agreement between methods doesn't show that they're right.", "quantities": [{"quantity": "the top above the reactants, in eV", "methods_and_checks": ["Plane-wave PAW DFT. rev-vdW-DF2 made the structures and vibrations, from starts that learned potentials proposed, and r²SCAN+rVV10, optB88-vdW and RPBE are single points on those structures. optB88-vdW is close kin to rev-vdW-DF2, so their agreement shows little. RPBE has no dispersion, so it binds large fragments too weakly, to the slab and to each other. A star marks what is adsorbed. Energies are electronic, with no zero-point energy unless they say so. PET-MAD ran with D3 dispersion. A covered cell keeps its whole layer, and no barrier to getting through that is counted. Against 15 barriers of small molecules on Ru, Rh, Ir and NiAl, derived from measurements (three are those of functionals that match molecular beams, one of them RPBE), the mean absolute error was 0.41 eV (46% of the mean size) in rev-vdW-DF2, 0.50 (55%) in r²SCAN+rVV10, 0.35 (39%) in optB88-vdW and 0.16 (18%) in RPBE. On average rev-vdW-DF2 put the 7 from the gas 0.56 eV (77%) too low, the 5 splittings on the surface 0.29 eV (31%) too low and the 3 recombinations 0.28 eV (22%) too high. In rev-vdW-DF2, 29 differences between them of over 0.2 eV (0.87 on average) were 58% off, and 86% had the right sign. So rev-vdW-DF2 missed our pass mark (0.2 eV and 25%, with differences under 50% off and 85% right in sign). RPBE met it. Trends between faces are barely tested. No measured case had a halogen, a precursor or a large ligand, or was on Mo or a silicide. That check is of clean faces. Among spectators only two values were checked, water's binding among O on Ru and CO's barrier to burning among O on Rh (with 0.44 of a layer, against the measured 0.5), and the mean absolute error was 0.18 eV (20% of the mean size) in rev-vdW-DF2, 0.33 (37%) in r²SCAN+rVV10, 0.18 (21%) in optB88-vdW and 0.27 (30%) in RPBE. These are too few for a pass."], "members": [{"member": "none", "rev-vdW-DF2": 0.66, "r²SCAN+rVV10": 0.67, "optB88-vdW": 0.67, "RPBE": 0.68}, {"member": "B*, 26 in the cell, or 23.2 a nm²", "rev-vdW-DF2": 1.11, "r²SCAN+rVV10": 1.2, "optB88-vdW": 1.05, "RPBE": 1.15}], "agreement": {"margin": 0.05, "all methods but RPBE": {"on_each_member's_sign": {"agree": 2, "disagree": 0}, "on_each_pair's_order": {"agree": 1, "disagree": 0}}, "all methods": {"on_each_member's_sign": {"agree": 2, "disagree": 0}, "on_each_pair's_order": {"agree": 1, "disagree": 0}}, "r²SCAN+rVV10 against rev-vdW-DF2": {"on_each_member's_sign": {"agree": 2, "disagree": 0}, "on_each_pair's_order": {"agree": 1, "disagree": 0}, "mean_difference": 0.05, "mean_absolute_difference_as_percent_of_the_mean_size": 5.6, "mean_absolute_difference_in_changes_between_members_as_percent_of_their_mean_size": 17.8}, "optB88-vdW against rev-vdW-DF2": {"on_each_member's_sign": {"agree": 2, "disagree": 0}, "on_each_pair's_order": {"agree": 1, "disagree": 0}, "mean_difference": -0.025, "mean_absolute_difference_as_percent_of_the_mean_size": 4.0, "mean_absolute_difference_in_changes_between_members_as_percent_of_their_mean_size": 15.6}, "RPBE against rev-vdW-DF2": {"on_each_member's_sign": {"agree": 2, "disagree": 0}, "on_each_pair's_order": {"agree": 1, "disagree": 0}, "mean_difference": 0.03, "mean_absolute_difference_as_percent_of_the_mean_size": 3.4, "mean_absolute_difference_in_changes_between_members_as_percent_of_their_mean_size": 4.4}}}]}